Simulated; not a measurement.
{"formula": "CsKTeF6", "space_group": "P3", "property": "spin–orbit splittings at the band edges", "method": {"name": "r²SCAN with spin–orbit coupling", "program": "dft", "known_error": "In our tests on 11 semiconductors with no atom heavier than tellurium, r²SCAN's split-off energies were typically 5% under the measured ones (in Carrier and Wei, arXiv:cond-mat/0403409), while its gaps are usually too narrow, and its spin splittings have had only one test against measurement (Sakano et al., arXiv:1205.3005)."}, "notes": ["The bands, and so the gap, were made self-consistent with spin–orbit coupling, with no atom moved.", "Coordinates of k are in the reciprocal axes of the conventional cell.", "The remaining notes are on the crystal's structure and ground state.", "The gap of a halide in r²SCAN is typically 25 to 35% too narrow, by our tests.", "With spin–orbit coupling a gap in r²SCAN is usually too narrow, so it needn't be nearer the real one than the gap without."], "values": {"r²SCAN_gap_without_the_coupling_eV": 5.28, "r²SCAN_gap_with_the_coupling_eV": 5.13, "valence_top_at": "A", "conduction_bottom_at": "near k = (0.43, 0.01, 0.01)", "valence_spin_splitting_meV": 0, "valence_spin_splitting_coefficient_α_eV_Å": "under 0.05", "conduction_spin_splitting_meV": 42, "conduction_spin_splitting_coefficient_α_eV_Å": 0.31}, "structure": {"cell": {"a": 6.729, "c": 4.592}, "sites": [["Cs", "1a", 0, 0, 0], ["K", "1b", "1/3", "2/3", 0.3734], ["Te", "1c", "2/3", "1/3", 0.4194], ["F", "3d", 0.3333, 0.043, 0.53], ["F", "3d", 0.4726, 0.3773, 0.138]], "relaxed_in": "r²SCAN", "starting_structure": "a calculated one from the Alexandria database"}, "ground_state": {"method": "r²SCAN", "program": "dft", "energy_above_hull_meV_per_atom": 32, "magnetic_order": "none"}, "notes_on_the_results": {"notes": ["Without the coupling, the conduction edge at M has three levels within 988 meV. With it, the second pair of levels there lies 672 meV higher than the first, and the third 1.22 eV higher. The closest fit to one threefold level has a split-off energy of 589 meV. That doesn't count as a value, since levels so far apart may be unrelated, and fit by chance.", "Without the coupling, the valence edge isn't a threefold level that lies clear of the other bands, so it gets no split-off energy.", "Spins at the valence edge: the band's two branches lie within 1 meV of each other. Near A they have no splitting that is linear in k, or one with a coefficient under 0.05 eV Å. The fit gives about 0.009, which is too small to be resolved here.", "Spins at the conduction edge: the band's two branches lie 42 meV apart. The edge lies 0.069 Å⁻¹ from M, where time reversal makes them meet, and 10 meV lower than the band there. Near M they part by 2αk, with a linear coefficient α of 0.31 eV Å roughly along [2 1 0], 0.13 roughly along [0 1 −3], and next to nothing at right angles to both. The spins mix Rashba's pattern with a radial one. Their component along any one axis makes up at most 81% of their squared length, with each direction of k weighted by its splitting squared. The points that are equivalent to it, or nearly, have other axes, and over them all the share is 41%. Rashba's pattern makes up 52% of the spins' squared length, with the same weights."]}, "run_times": {"this_property": ["r²SCAN+SOC single point with band energies (9 atoms, 48 k-points, with a search for the band edges over many further k-points): 23 s on 16 vCPUs (Intel Xeon)."]}}